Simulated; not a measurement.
{"material": "amorphous Ni₃₂Fe₃₀Ta₂₀P₁₈", "nominal_atomic_percent": {"Fe": 30.0, "Ni": 32.0, "P": 18.0, "Ta": 20.0}, "how_its_cells_were_made": "The learned potential PET-OMat-S 1.0 cooled 6 melts of about 100 atoms (starting temperature 2000 to 2400 K) at 22 to 26 K/ps, with its pressure corrected to DFT's, to 45% of their starting temperature, and then to 300 K in a few ps. VASP, in r²SCAN at one k-point, with collinear spin from a ferromagnetic start, then relaxed each glass's atoms and volume at 0 K. So fast a quench leaves more disorder than a real glass has, and the composition may really crystallise or unmix.", "cell": "Number 6 of 6. One cell's values scatter about the glass's.", "atoms_in_the_cell": {"Fe": 30, "Ni": 32, "P": 18, "Ta": 20}, "structure": {"method": "A learned potential's quench, relaxed in r²SCAN by VASP.", "cubic_cell_side_angstrom": 10.786, "positions_angstrom": {"Fe": [[5.04, 8.55, 1.48], [0.82, 8.23, 5.96], [8.43, 8.15, 3.93], [9.87, 2.88, 4.92], [1.98, 0.13, 10.43], [2.67, 2.38, 10.78], [3.76, 10.01, 6.99], [6.49, 4.35, 10.3], [10.23, 0.29, 6.03], [7.5, 9.49, 8.91], [6.26, 4.15, 5.98], [3.96, 1.0, 9.03], [3.88, 7.58, 3.29], [8.74, 2.95, 8.75], [1.81, 10.55, 5.43], [0.17, 10.67, 1.43], [2.6, 9.37, 1.41], [0.22, 1.19, 3.85], [8.82, 3.51, 0.22], [6.89, 2.08, 1.27], [8.97, 7.76, 10.38], [7.3, 10.44, 1.32], [1.42, 2.12, 5.77], [8.56, 5.44, 9.32], [5.21, 8.31, 5.39], [9.22, 10.27, 10.51], [5.51, 6.01, 1.68], [10.45, 2.41, 7.26], [10.33, 9.44, 4.12], [1.5, 7.95, 3.27]], "Ni": [[5.68, 8.24, 7.79], [8.15, 7.34, 7.99], [4.03, 4.61, 0.3], [2.51, 5.24, 7.55], [5.04, 5.66, 4.44], [7.65, 5.78, 3.34], [3.68, 3.83, 5.7], [0.72, 4.41, 6.26], [3.53, 1.65, 4.54], [1.53, 9.03, 8.17], [0.25, 2.4, 1.6], [7.36, 2.95, 3.7], [9.94, 6.98, 2.17], [5.82, 0.97, 3.16], [5.42, 1.96, 7.09], [4.27, 6.34, 9.3], [10.74, 4.32, 8.71], [6.49, 9.53, 3.59], [1.68, 0.65, 7.81], [7.41, 7.98, 1.7], [3.29, 7.52, 7.24], [1.89, 2.99, 8.36], [1.96, 6.87, 9.29], [8.13, 5.81, 0.89], [9.77, 9.05, 7.91], [1.75, 4.26, 1.24], [9.0, 4.8, 6.98], [2.41, 1.31, 2.26], [3.31, 5.25, 2.81], [5.71, 0.2, 5.44], [6.31, 5.7, 8.05], [8.98, 0.58, 8.21]], "P": [[6.14, 7.38, 3.47], [9.36, 9.03, 1.76], [5.0, 2.62, 10.73], [5.93, 9.66, 10.48], [0.14, 10.46, 9.01], [5.55, 2.39, 4.84], [5.82, 10.58, 7.67], [1.47, 10.25, 3.16], [8.26, 4.48, 4.97], [6.82, 3.55, 8.02], [9.07, 1.39, 1.08], [4.59, 5.79, 6.64], [2.93, 8.52, 5.31], [9.41, 7.98, 6.0], [3.24, 1.95, 6.97], [2.1, 4.68, 9.78], [7.01, 4.23, 1.88], [1.01, 5.82, 2.64]], "Ta": [[0.64, 8.51, 10.67], [6.41, 7.21, 10.13], [8.48, 0.55, 3.56], [3.92, 10.11, 3.62], [7.94, 1.96, 6.27], [4.6, 3.18, 2.51], [9.62, 4.16, 2.59], [6.81, 1.29, 9.5], [7.71, 9.73, 6.14], [4.5, 0.44, 0.93], [10.76, 6.67, 7.86], [0.01, 1.94, 9.94], [4.39, 3.81, 8.56], [7.18, 6.68, 5.82], [1.59, 3.48, 3.69], [2.94, 6.86, 0.88], [10.67, 5.6, 0.09], [10.26, 6.0, 4.72], [2.39, 6.04, 5.06], [3.65, 8.97, 9.6]]}}, "density": {"method": "The volume that VASP's r²SCAN gave after the learned potential's quench.", "known_error": "Against 31 measured amorphous metals it was 3% high on average, and its root-mean-square error in a change was 9%.", "g_per_cm3": 10.2}}